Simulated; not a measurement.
{"material": "amorphous SiO₂/largely crystalline HfO₂ with an oxide layer of 50% Al and 50% Bi", "family": "dipole layers between amorphous silica and largely crystalline hafnia", "design": {"dopant": "Bi", "codopant": "Al", "share": 50}, "added_cations_1e14_per_cm2": {"Al": 3.63, "Bi": 3.63}, "method": "Learned potentials made this structure. NEP89 quenched the two films, and PET-MAD relaxed them, and then, with every mass set to 25 u, melted the middle of the stack at 5000 K, held it at 3200 K for 4.5 ps, cooled it to 1400 K in 9 ps and then to 100 K, and relaxed it. r²SCAN at 500 eV (PAW, Γ point, dipole correction) then relaxed it for up to 12 steps, towards 0.12 eV/Å. Atoms tagged 0 stayed where the potentials put them, and those tagged 2 moved as one body. The undoped stacks' and crystalline oxides' values were calculated beforehand in the DFT code, with the same PAW files. A threshold shift is the vacuum step of a blank, which is the same stack with a layer of HfO₂, less this stack's.", "check_against_measurements": "This method missed its check: for six elements, differences between mean shifts were 0.32 V off, where 0.25 was allowed and predicting no change gives 0.44. That supports a large change's direction, and not its size. The other quantities are unchecked. Measured with Al alone, in other stacks: +40 mV for each 10¹⁴/cm² (Suarez-Segovia et al., IEEE Electron Device Letters), and +0.12 V for 0.56 nm of its oxide (Zheng et al., IEEE Transactions on Electron Devices, 2022). No measured shift was compared for Bi.", "limits": "There is no silicon channel, gate metal or fixed charge, and the layer was put at the interface by hand. The potentials have no explicit long-range electrostatics. PET-MAD's energies favour large dipoles more than r²SCAN's do, so it probably exaggerates differences between layers. The slab's free faces can set its gap. The melt's height is fixed by an assumed volume for each oxide, which the added thickness mostly repeats.", "note": "This is one small glass. Its step scatters from glass to glass by 0.6 to 1.2 V, depending on the layer, so only the mean of many is a prediction. A state's shares are as the DFT code divides it among the atoms, and another division would give other shares.", "zero_of_the_shifts": "The blank only adds HfO₂ to HfO₂, which should shift nothing, yet its vacuum step lies 0.26 ± 0.05 V from that of the stack with no layer, for an unknown cause. So the zero of these shifts is unsure by about that much, and those from the blank were mostly more negative than the measured ones.", "threshold_shift_of_all_cells_V": {"mean": -0.333, "standard_error": 0.073, "cells": 126, "mean_from_the_stack_with_no_layer": -0.07}, "r2SCAN": {"vacuum_step_hafnia_less_silica_eV": -0.779, "slab_gap_eV": 3.55, "highest_filled_state_shares": {"O": 0.96, "Si": 0.0, "Hf": 0.04, "Al": 0.0, "Bi": 0.0}, "lowest_empty_state_shares": {"O": 0.4, "Si": 0.01, "Hf": 0.03, "Al": 0.01, "Bi": 0.55}, "threshold_shift_V": -0.572, "largest_force_left_eV_per_angstrom": 0.097, "dopants": {"Al": {"effective_coordination_number": 4.32, "oxygen_bond_angstrom": 1.82, "share_of_its_oxygens_on_Si": 0.25, "share_of_its_oxygens_on_Hf": 0.69}, "Bi": {"effective_coordination_number": 3.26, "oxygen_bond_angstrom": 2.156, "share_of_its_oxygens_on_Si": 0.46, "share_of_its_oxygens_on_Hf": 0.54}}, "Si_O_Si_bridges": 42, "oxygens_on_one_Si": 12, "O_O_bonds": 0}, "structure_from_the_learned_potentials": {"cell_angstrom": [10.5, 10.5, 29.0], "elements": "O O O O Si O O Si O Si O Si O O O O O Si Si O O Si Si Si O Si O O O Si O O O Si Si O O O Si O Si O O Si O Si O O Si O O O O O Si O O O O O O Si O Si Si O O O Si O O Si O O Hf O O O O O Hf O Hf Hf O O O Hf Hf O Hf Hf O O Hf Hf O O O O O O O O O Hf O O Hf Hf O O O O O O O Hf O O O Hf Hf Hf O Hf Hf O O O Hf O O O Hf O O O Hf O Hf O Hf O O O Al O Bi Al O O O Al O O Bi O Al O Bi O O Bi", "tags": "11101010110011101010101001111111010100000111000000000001100111001111000111221212221211212222211111112212122121221211212111211122221221122111212211111111111111111111", "positions_angstrom": [[9.484, 6.63, 18.203], [7.852, 7.87, 9.969], [9.547, 3.333, 11.692], [5.884, 2.443, 5.508], [9.767, 2.089, 10.681], [0.564, 1.267, 5.423], [6.552, 10.082, 12.126], [8.22, 1.629, 8.308], [9.117, 5.891, 8.9], [4.194, 7.298, 11.584], [4.979, 0.571, 7.273], [3.121, 4.092, 7.691], [4.174, 8.933, 11.789], [0.783, 9.658, 9.951], [1.102, 9.93, 12.695], [8.508, 2.124, 5.268], [4.894, 6.545, 12.802], [9.2, 8.319, 5.885], [1.515, 8.506, 9.016], [8.0, 7.351, 5.279], [5.38, 0.396, 10.036], [5.835, 0.018, 8.526], [8.537, 7.508, 11.428], [1.862, 1.843, 8.785], [3.276, 1.653, 5.639], [4.484, 7.96, 8.926], [8.399, 2.099, 9.808], [3.274, 4.879, 9.135], [0.91, 4.818, 10.27], [0.725, 0.067, 14.155], [9.461, 8.763, 11.819], [0.775, 7.21, 9.593], [7.012, 6.582, 7.556], [10.323, 5.974, 9.973], [3.934, 6.487, 6.178], [3.095, 8.703, 9.336], [9.583, 1.3, 7.505], [5.411, 6.386, 5.484], [4.66, 1.943, 6.458], [0.157, 7.94, 5.236], [6.974, 6.236, 5.955], [9.748, 0.706, 11.48], [3.142, 1.764, 9.705], [8.386, 3.523, 12.84], [1.915, 0.639, 7.694], [9.534, 1.0, 5.901], [1.792, 3.168, 7.823], [2.84, 7.321, 5.319], [8.152, 7.243, 8.516], [7.395, 0.229, 8.12], [2.162, 9.77, 5.433], [4.149, 7.168, 7.619], [7.429, 4.682, 5.637], [3.195, 5.057, 6.403], [1.643, 8.293, 5.816], [10.061, 9.667, 14.905], [7.486, 7.271, 12.622], [9.048, 9.944, 5.634], [7.467, 2.858, 7.55], [9.531, 6.238, 11.373], [5.009, 7.081, 10.176], [5.051, 10.308, 11.612], [4.41, 3.12, 7.547], [1.981, 0.748, 6.048], [2.496, 5.067, 10.588], [0.555, 2.046, 9.736], [5.684, 8.924, 8.488], [2.769, 6.537, 11.27], [7.337, 3.072, 5.942], [9.196, 7.953, 7.488], [1.437, 8.235, 7.413], [0.099, 9.85, 11.42], [6.33, 5.678, 14.896], [0.263, 8.699, 19.894], [2.238, 0.565, 23.336], [0.486, 6.963, 23.76], [7.184, 4.503, 12.437], [2.242, 9.812, 21.752], [0.445, 3.478, 20.054], [5.739, 9.819, 21.748], [9.237, 0.566, 23.334], [5.738, 7.292, 21.949], [9.182, 9.867, 19.672], [5.738, 0.569, 23.333], [4.164, 6.016, 19.739], [0.621, 6.143, 20.007], [5.738, 2.042, 21.943], [6.002, 4.4, 16.38], [7.489, 8.406, 22.232], [7.489, 4.523, 23.705], [5.738, 5.818, 23.337], [0.49, 3.151, 22.234], [3.99, 4.522, 23.709], [2.136, 3.878, 18.21], [7.651, 7.404, 18.388], [8.795, 1.983, 15.127], [2.118, 1.305, 18.2], [9.427, 1.301, 19.197], [5.483, 9.168, 14.773], [6.815, 0.574, 18.342], [0.488, 4.521, 23.705], [9.239, 7.287, 21.939], [9.93, 1.155, 16.749], [7.491, 6.966, 23.759], [7.399, 0.467, 15.505], [7.489, 3.155, 22.231], [2.238, 7.284, 21.946], [6.261, 5.799, 17.726], [3.987, 8.404, 22.236], [9.43, 5.02, 19.714], [7.489, 9.773, 23.707], [0.487, 9.771, 23.703], [7.485, 3.356, 20.118], [2.238, 2.034, 21.944], [5.779, 3.282, 18.243], [8.843, 9.153, 17.767], [3.986, 6.964, 23.764], [5.781, 4.845, 19.685], [9.24, 2.037, 21.945], [7.535, 5.927, 19.864], [0.967, 9.057, 17.356], [2.373, 5.168, 19.762], [3.988, 3.155, 22.234], [5.938, 10.301, 16.764], [3.005, 3.94, 11.629], [2.557, 10.28, 16.935], [2.238, 5.815, 23.338], [5.738, 4.57, 21.75], [3.988, 1.714, 23.76], [3.99, 9.772, 23.709], [3.791, 2.664, 18.091], [7.487, 1.716, 23.758], [9.236, 9.815, 21.749], [7.631, 8.599, 20.015], [7.736, 2.328, 18.437], [9.239, 4.564, 21.748], [0.488, 1.712, 23.763], [9.262, 3.777, 18.11], [0.404, 2.544, 18.132], [7.467, 2.995, 16.373], [9.238, 5.817, 23.332], [4.088, 9.085, 17.14], [0.489, 8.4, 22.231], [2.241, 4.563, 21.753], [4.361, 1.12, 16.868], [4.304, 1.104, 12.225], [6.472, 5.911, 13.156], [3.97, 4.137, 16.57], [7.426, 9.409, 13.847], [0.607, 7.44, 18.559], [6.486, 8.277, 16.958], [3.952, 3.401, 20.019], [9.233, 3.962, 14.221], [9.993, 9.836, 16.65], [2.057, 0.059, 15.082], [1.906, 6.341, 17.857], [4.796, 7.486, 15.838], [0.092, 1.563, 14.092], [2.111, 4.958, 16.669], [7.826, 2.089, 13.361], [4.554, 2.692, 10.881], [1.981, 5.571, 15.034], [0.91, 3.52, 16.217], [1.019, 3.961, 14.11]]}, "structure_after_r2SCAN": {"cell_angstrom": [10.5, 10.5, 29.0], "elements": "O O O O Si O O Si O Si O Si O O O O O Si Si O O Si Si Si O Si O O O Si O O O Si Si O O O Si O Si O O Si O Si O O Si O O O O O Si O O O O O O Si O Si Si O O O Si O O Si O O Hf O O O O O Hf O Hf Hf O O O Hf Hf O Hf Hf O O Hf Hf O O O O O O O O O Hf O O Hf Hf O O O O O O O Hf O O O Hf Hf Hf O Hf Hf O O O Hf O O O Hf O O O Hf O Hf O Hf O O O Al O Bi Al O O O Al O O Bi O Al O Bi O O Bi", "tags": "11101010110011101010101001111111010100000111000000000001100111001111000111221212221211212222211111112212122121221211212111211122221221122111212211111111111111111111", "positions_angstrom": [[9.982, 6.854, 18.293], [7.912, 7.906, 9.974], [9.638, 3.376, 11.666], [5.884, 2.443, 5.508], [9.8, 2.104, 10.694], [0.564, 1.267, 5.423], [6.614, 10.221, 12.172], [8.22, 1.629, 8.308], [9.135, 5.904, 8.903], [4.325, 7.24, 11.58], [4.979, 0.571, 7.273], [3.121, 4.092, 7.691], [4.333, 8.874, 11.807], [0.878, 9.723, 9.95], [1.293, 10.007, 12.678], [8.508, 2.124, 5.268], [5.064, 6.442, 12.74], [9.2, 8.319, 5.885], [1.553, 8.536, 9.016], [8.0, 7.351, 5.279], [5.403, 0.384, 10.043], [5.835, 0.018, 8.526], [8.632, 7.591, 11.433], [1.862, 1.843, 8.785], [3.276, 1.653, 5.639], [4.514, 7.951, 8.92], [8.432, 2.072, 9.817], [3.296, 4.878, 9.129], [0.947, 4.867, 10.254], [1.07, 0.164, 14.169], [9.623, 8.8, 11.805], [0.788, 7.264, 9.613], [7.012, 6.582, 7.556], [10.348, 6.012, 9.972], [3.934, 6.487, 6.178], [3.134, 8.694, 9.348], [9.583, 1.3, 7.505], [5.411, 6.386, 5.484], [4.66, 1.943, 6.458], [0.157, 7.94, 5.236], [6.974, 6.236, 5.955], [9.844, 0.744, 11.535], [3.158, 1.764, 9.686], [8.633, 3.607, 12.935], [1.915, 0.639, 7.694], [9.534, 1.0, 5.901], [1.792, 3.168, 7.823], [2.84, 7.321, 5.319], [8.152, 7.243, 8.516], [7.395, 0.229, 8.12], [2.162, 9.77, 5.433], [4.149, 7.168, 7.619], [7.429, 4.682, 5.637], [3.195, 5.057, 6.403], [1.643, 8.293, 5.816], [10.433, 9.791, 14.983], [7.602, 7.441, 12.663], [9.048, 9.944, 5.634], [7.467, 2.858, 7.55], [9.569, 6.281, 11.376], [5.074, 7.048, 10.134], [5.112, 10.305, 11.632], [4.41, 3.12, 7.547], [1.981, 0.748, 6.048], [2.531, 5.077, 10.583], [0.568, 2.059, 9.728], [5.702, 8.924, 8.474], [2.866, 6.522, 11.289], [7.337, 3.072, 5.942], [9.196, 7.953, 7.488], [1.437, 8.235, 7.413], [0.243, 9.915, 11.443], [6.623, 5.902, 14.982], [0.772, 8.934, 19.959], [2.746, 0.83, 23.426], [0.993, 7.228, 23.85], [7.418, 4.595, 12.61], [2.749, 10.076, 21.842], [0.96, 3.722, 20.137], [6.246, 10.084, 21.838], [9.745, 0.831, 23.424], [6.246, 7.557, 22.039], [9.692, 10.096, 19.766], [6.246, 0.833, 23.422], [4.654, 6.236, 19.792], [1.125, 6.379, 20.089], [6.246, 2.307, 22.032], [6.472, 4.588, 16.466], [7.997, 8.67, 22.322], [7.996, 4.788, 23.795], [6.246, 6.083, 23.427], [0.997, 3.416, 22.324], [4.497, 4.787, 23.798], [2.604, 4.08, 18.279], [8.149, 7.636, 18.504], [9.216, 2.109, 15.215], [2.584, 1.517, 18.251], [9.912, 1.533, 19.284], [5.895, 9.297, 14.91], [7.27, 0.811, 18.443], [0.996, 4.786, 23.795], [9.746, 7.552, 22.029], [10.388, 1.328, 16.818], [7.999, 7.23, 23.849], [7.831, 0.6, 15.614], [7.997, 3.42, 22.321], [2.746, 7.549, 22.036], [6.791, 5.986, 17.793], [4.495, 8.668, 22.326], [9.929, 5.255, 19.801], [7.996, 10.038, 23.797], [0.994, 10.036, 23.792], [7.975, 3.599, 20.201], [2.746, 2.299, 22.034], [6.253, 3.499, 18.326], [9.308, 9.365, 17.869], [4.494, 7.229, 23.854], [6.272, 5.075, 19.77], [9.747, 2.302, 22.034], [8.028, 6.167, 19.961], [1.445, 9.267, 17.411], [2.858, 5.377, 19.836], [4.495, 3.419, 22.324], [6.384, 10.515, 16.892], [3.009, 3.926, 11.617], [2.99, 10.532, 16.934], [2.746, 6.079, 23.427], [6.245, 4.835, 21.84], [4.495, 1.979, 23.85], [4.497, 10.037, 23.799], [4.257, 2.872, 18.179], [7.995, 1.98, 23.847], [9.744, 10.08, 21.839], [8.139, 8.842, 20.119], [8.21, 2.56, 18.529], [9.747, 4.829, 21.838], [0.996, 1.977, 23.853], [9.752, 3.997, 18.199], [0.874, 2.748, 18.22], [7.95, 3.194, 16.463], [9.746, 6.082, 23.421], [4.49, 9.341, 17.267], [0.997, 8.665, 22.321], [2.748, 4.828, 21.843], [4.818, 1.352, 16.909], [4.282, 1.067, 12.218], [6.673, 6.029, 13.228], [4.437, 4.347, 16.661], [7.704, 9.663, 13.814], [1.11, 7.662, 18.633], [6.882, 8.498, 17.162], [4.435, 3.635, 20.099], [9.58, 4.051, 14.241], [10.443, 10.009, 16.721], [2.437, 0.164, 15.058], [2.394, 6.542, 17.914], [5.209, 7.67, 16.081], [0.459, 1.673, 14.109], [2.574, 5.139, 16.735], [8.112, 2.171, 13.5], [4.556, 2.665, 10.892], [2.398, 5.726, 15.09], [1.36, 3.679, 16.285], [1.409, 4.125, 14.19]]}, "run_times": ["melt and quench of 2 cells with the learned potential PET-MAD, 64 runs (164 atoms): 3,528 to 5,524 s each on 4 vCPUs (AMD EPYC).", "r²SCAN relaxation, 128 runs (164 atoms): 132 to 892 s each on 16 vCPUs (AMD EPYC, Intel Xeon).", "HSE06 single point, 4 runs (164 atoms): 434 to 742 s each on 16 vCPUs (AMD EPYC, Intel Xeon)."]}